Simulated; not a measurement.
{"formula": "Li4SrP2", "space_group": "R-3m", "property": "point defect", "of": {"defect": "P vacancy"}, "method": {"name": "r²SCAN supercell at one k-point, searched from several starting structures in PBEsol, corrected for its size, and set against HSE06's band edges", "program": "VASP 6.6.1, with our DFT code for the band edges and the permittivity, and pydefect 0.10.1 for the correction", "known_error": "Seven anion vacancies' levels were 0.6 eV from measured ones on average; formation energies were 0.5 eV off for Schottky and Frenkel pairs, nearly all in halides, and a like calculation of neutral oxygen vacancies was 0.8 eV off."}, "notes": ["Charges from +3 to +1 were calculated, in a supercell of 49 atoms whose images lie 10.2 Å apart. There, at one mean-value k-point, away from Γ, VASP relaxed six defect structures with PBEsol, and then, with r²SCAN, the best at each charge that the defect held. A relaxation stops, often at its first step in the second functional, once it is predicted to gain under 4 meV more in the first or 8 meV in the second, and that gain is counted. One that runs out of steps may have up to 50 meV left. The size correction (after Kumagai and Oba) uses a static permittivity of 13.2 to 17.6 by axis.", "Aligned by the mean electrostatic potential, HSE06's valence-band top lies 0.31 eV below r²SCAN's, and its conduction-band bottom 0.04 eV below r²SCAN's, whose gap is 1.38 eV with the supercell's settings. Unless it is said below, a deep level stays put while those edges move, so its depth changes by that edge's shift.", "The remaining notes are on the crystal's structure and ground state.", "The gap in r²SCAN is typically 20 to 30% too narrow, by our tests."], "caution": "Some of these results are doubtful; see the notes after them.", "values": {"host_band_gap_eV": 1.65, "stable_charges": [2, 1, 0], "further_charges_may_be_stable": true, "transition_levels": [{"charges": "+2/+1", "above_valence_band_eV": 0.53, "below_conduction_band_eV": 1.12}, {"charges": "+1/0", "above_valence_band_eV": 1.62, "below_conduction_band_eV": 0.03, "kind": "shallow donor"}], "formation_energy_with_fermi_level_at_valence_band_top_eV": {"+3": -0.98, "+2": -1.22, "+1": -0.69, "0": 0.93}, "formation_energy_with_fermi_level_in_mid_gap_eV": 0.13, "growth_for_these_energies": {"favours_the_defect": "most", "chemical_potentials_from_elements_at_0_K_eV": {"P": -3.28}, "in_equilibrium_with": ["elemental Li", "solid LiSrP from the Materials Project"]}, "opposite_growth": {"chemical_potentials_from_elements_at_0_K_eV": {"P": -0.43}, "in_equilibrium_with": ["solid Li₃P from the Materials Project", "solid Li₂SrP₂ from OQMD"], "adds_to_formation_energy_eV": 2.85}, "unpaired_electrons": {"+2": 1, "+1": 0}, "capture_of_a_carrier": {"charge_before": 2, "captures": "electron", "zero_phonon_line_eV": 1.12, "relaxation_energy_eV": 0.35, "mean_phonon_energy_meV": 41, "huang_rhys_factor": 8.7, "classical_barrier_to_nonradiative_capture_eV": 0.42, "emission_peak_if_radiative_eV": 0.77, "emission_width_at_300_K_eV": 0.35}}, "structure": {"cell": {"a": 4.284, "c": 23.526}, "sites": [["Li", "6c", 0, 0, 0.1377], ["Li", "6c", 0, 0, 0.4298], ["Sr", "3a", 0, 0, 0], ["P", "6c", 0, 0, 0.2458]], "relaxed_in": "r²SCAN", "starting_structure": "a calculated one from the Materials Project"}, "ground_state": {"method": "r²SCAN", "program": "our DFT code", "energy_above_hull_meV_per_atom": 0, "magnetic_order": "none"}, "notes_on_the_results": {"notes": ["The level (+1/0) is shallow: no supercell had that charge, and a hydrogen-like model with a calculated band mass of 0.45 free-electron masses binds it by roughly 0.029 eV.", "At a charge of +2, with one unpaired electron, its 7 nearest Li (at first 2.48 to 2.74 Å away) move by 0.1 to 0.3 Å outwards. At a charge of +1, its 7 nearest Li (at first 2.48 to 2.74 Å away) move by up to 0.2 Å outwards and 0.1 Å inwards.", "At a charge of +2 the defect can capture an electron from the conduction-band bottom, which frees 1.12 eV. The atoms then move, by 1.1 amu^½ Å in mass-weighted distance, and give 0.35 eV to phonons, so the emission peaks at 0.77 eV. Of that relaxation, 0.19 eV is the correction for the cell's size, mostly for the ions' polarisation beyond it. The motion and its forces are only those within the cell. By the forces that set off that motion, the phonons' mean energy is 41 meV, and so the Huang–Rhys factor is 8.7. That makes the band 0.28 eV wide at half its height in the cold, and 0.35 eV at 300 K. The two states' parabolas cross 0.42 eV up, which is the classical barrier to capture without light. Any error in HSE06's gap passes into these energies. Stiff modes rule the phonons' mean energy, so the Huang–Rhys factor is a lower bound. In our tests in GaN, this method's emission peaks were 0.15 to 0.9 eV too low.", "No run was made at a charge of 0, so a deeper state there isn't ruled out. No run was made at a negative charge, since the search stops where PBEsol shows no level of the defect's own for more electrons, so such a state isn't ruled out. No search was made for a distortion that traps its electron on the host's atoms, and one so light is taken to stay free.", "With the Fermi level less than 0.69 eV above the valence-band top its energy is below zero, so it would form until it had pushed the Fermi level back."]}, "run_times": {"this_property": ["Our DFT code, r²SCAN single point (7 atoms, 81 k-points): 5 s on 4 vCPUs (AMD EPYC).", "Our DFT code, HSE06 single point with band energies (7 atoms, 196 k-points, bands at 1 k-point): 28 s on 16 vCPUs (Intel Xeon).", "Our DFT code, r²SCAN single point with band energies (7 atoms, 196 k-points, bands at 4 k-points): 3 s on 4 vCPUs (AMD EPYC).", "Our DFT code, r²SCAN DFPT Γ-point phonons, permittivity and Born charges with their ground state (7 atoms, 196 k-points, further k-points of its own for the field's response): 18 s on 16 vCPUs (AMD EPYC).", "pydefect, finite-size charge corrections, 11 runs: 2 to 3 s each on 4 vCPUs (AMD EPYC), summing to 30 s.", "Its runs, timed or not, include those on the perfect crystal, and any on an element, but not those behind its hull of competing phases."]}}